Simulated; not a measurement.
{"formula": "Cu2PS3", "space_group": "Imm2", "property": "relaxed structure and formation energy", "method": {"name": "r²SCAN", "program": "dft", "known_error": "On compounds other than oxides and halides in our tests, it missed measured formation enthalpies by 0.06 eV per atom and volumes by 1.6% on average. Its competing phases and elements may have used any of our builds. Put on one zero, their energies agreed within 0.13 meV per atom in nine of ten, but about one magnetic run in fifty ended in another state."}, "notes": ["A learned potential took the relaxation's first steps, and DFT finished it. No distortion of lower symmetry was looked for, except any that an order of spins or orbitals brings, so the crystal may be unstable against one.", "The hull is built from a list of measured and predicted phases of these elements, in the same method. Most of those were relaxed by a learned potential and then loosely by DFT, which in a few left the potential's cell as it was.", "In our tests the cohesive energies of 22 transition metals missed by 0.4 eV per atom on average, and a compound carries its elements' errors in proportion.", "The states at the Fermi level are averaged over about 0.1 eV.", "A label such as S1 counts that element's sites, in the structure's order.", "The formation energy is relative to fcc Cu, black P (measured enthalpies usually start from red P or else from white P, which lies higher) and orthorhombic S₈.", "Our list of phases has no other structure of this formula, so none was compared."], "structure": {"cell": {"a": 4.031, "b": 10.712, "c": 4.815}, "sites": [["Cu", "4d", 0, 0.3368, 0], ["P", "2a", 0, 0, 0.0064], ["S", "2b", 0, 0.5, 0.3102], ["S", "4d", 0, 0.158, 0.2637]], "relaxed_in": "r²SCAN", "before_relaxation": {"source": "a calculated one from the Alexandria database", "space_group": "Imm2", "cell": {"a": 4.032, "b": 10.772, "c": 4.917}, "sites": [["Cu", "4d", 0, 0.3371, 0], ["P", "2a", 0, 0, 0.01], ["S", "2b", 0, 0.5, 0.3067], ["S", "4d", 0, 0.1583, 0.2616]]}}, "values": {"formation_energy_eV_per_atom": -0.279, "energy_above_hull_meV_per_atom": 73, "cohesive_energy_eV_per_atom": 3.62, "band_gap_eV": 0.0, "states_at_fermi_level_per_eV_per_atom": 0.18, "unenhanced_sommerfeld_coefficient_mJ_per_K2_per_mol_of_atoms": 0.43, "density_g_per_cm3": 4.06, "volume_Å3_per_atom": 17.33, "magnetic_order": "none", "dimensions_of_bonding": 3, "is_polar": true, "nearest_neighbours_Å": {"P–S": 2.1, "Cu–S": 2.3}, "neighbours": {"Cu": "4 S (2 at 2.30 and 2 at 2.32 Å) [CuS₄ tetrahedron, angles 106 to 121°]", "P": "4 S (2 at 2.10 and 2 at 2.23 Å)", "S1": "2 P at 2.23 Å and 2 Cu at 2.30 Å", "S2": "1 P at 2.10 Å and 3 Cu (1 at 2.30 and 2 at 2.32 Å)"}, "shortest_distances_of_other_pairs_Å": {"Cu–Cu": 3.5}, "lowest_mixture_of_other_formulas": [{"formula": "Cu3PS4", "space_group": "Pmn2_1", "share_of_atoms": 0.889, "formation_energy_eV_per_atom": -0.372, "structure_is_from": "the Materials Project"}, {"formula": "PS", "space_group": "P2_1/c", "share_of_atoms": 0.111, "formation_energy_eV_per_atom": -0.194, "structure_is_by_analogy": true}], "energy_above_that_mixture_meV_per_atom": 73}, "notes_on_the_results": {"notes": ["Through its 4 S, Cu shares corners with 7 Cu (Cu–S–Cu 99 to 121°) and 5 P. Through its 4 S, P shares corners with 10 Cu and 2 P (P–S–P 130°).", "The PS in the mixture lies 30 meV per atom below a measured form, which is in space group C2/c (COD 2106562).", "No lower state came from starting with parallel spins."]}, "run_times": {"relaxation_and_ground_state": ["The learned potential PET-MAD, first guess at the structure, which DFT may not use (6 atoms): 16 s on 4 vCPUs (AMD EPYC).", "r²SCAN single point, 5 runs (6 atoms): from 8 s (96 k-points, spin-polarised) to 19 s (864 k-points) on 4 vCPUs (AMD EPYC), summing to 57 s.", "r²SCAN relaxation (6 atoms, 432 k-points, 5 steps): 8 s on 16 vCPUs (AMD EPYC).", "r²SCAN single point with band energies (6 atoms, 400 k-points, bands at 306 k-points): 25 s on 4 vCPUs (AMD EPYC).", "Together these used 8.7 vCPU-minutes."]}}